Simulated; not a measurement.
{"series": "A molecule breaks one of its bonds on a bare surface (the surface: bare tetragonal SrTiO₃(001), SrO-ended)", "what_changes": "the etchant", "about": "These values are gathered from the members' own records, and the series may have further members that aren't given here. A pair of members is compared in the methods that have both. The methods disagree on it if two put it in opposite orders, each by more than any stated margin, and it's otherwise too close to tell if one is within that margin. Signs are counted likewise. A percentage is null where the mean size is within the margin. Agreement between methods doesn't show that they're right.", "quantities": [{"quantity": "the barrier from the lowest earlier minimum on the surface to the saddle, in eV", "methods_and_checks": ["Plane-wave PAW DFT on slabs in the DFT code, with no zero-point terms. A learned potential proposed the structures, r²SCAN+rVV10 converged them, and any other method is a single point on those. This sort of step hasn't been checked against measurements. Where 17 saddles from the same search were set against experiments, mostly for small molecules on silicon and metals, r²SCAN+rVV10's energy from the gas was off by 0.38 eV on average (70% of their mean size), and too low in 16. RPBE has no dispersion term, so can put a state that dispersion binds, as it does a large adsorbed molecule, far too high. The methods' agreement is therefore also counted without it."], "members": [{"member": "Br₂", "note": "Its own record lists a doubt.", "r²SCAN+rVV10": 0.0, "HSE06-D3(BJ)": -0.01, "rev-vdW-DF2": 0.01, "RPBE": 0.0, "ωB97M-V": -0.07}, {"member": "CCl₄", "note": "Its own record lists a doubt. Its saddle is very loose, or another motion's. Its path leads to CCl₃ (on 2 Sr) + Cl (on 1 O and 2 Sr), in a form 4.09 eV above the lowest product found in r²SCAN+rVV10. The barrier to that one wasn't calculated. ", "r²SCAN+rVV10": 0.92, "HSE06-D3(BJ)": 0.9, "rev-vdW-DF2": 0.97, "RPBE": 0.88, "ωB97M-V": 0.83}, {"member": "CF₃I", "note": "Its own record lists a doubt.", "r²SCAN+rVV10": 1.7, "HSE06-D3(BJ)": 2.01, "rev-vdW-DF2": 1.65, "RPBE": 1.94, "ωB97M-V": 1.96}, {"member": "CF₄", "note": "Its own record lists a doubt.", "r²SCAN+rVV10": 1.53, "HSE06-D3(BJ)": 1.8, "rev-vdW-DF2": 1.44, "RPBE": 1.79, "ωB97M-V": 1.7}, {"member": "CHF₃", "note": "No path was found."}, {"member": "CH₂F₂", "note": "Its own record lists a doubt.", "r²SCAN+rVV10": 1.87, "HSE06-D3(BJ)": 2.16, "rev-vdW-DF2": 1.74, "RPBE": 1.93, "ωB97M-V": 2.13}, {"member": "CH₃Cl", "note": "Its own record lists a doubt.", "r²SCAN+rVV10": 1.05, "HSE06-D3(BJ)": 1.21, "rev-vdW-DF2": 1.03, "RPBE": 1.12, "ωB97M-V": 1.35}, {"member": "CH₃F", "note": "Its own record lists a doubt. At the saddle O89–C97 is 2.01 Å and the angle O89–C97–F101 is 162°, so O89 attacks from behind the bond. ", "r²SCAN+rVV10": 1.41, "HSE06-D3(BJ)": 1.55, "rev-vdW-DF2": 1.34, "RPBE": 1.52, "ωB97M-V": 1.67}, {"member": "COF₂", "note": "A path with no barrier was found."}, {"member": "ClF₃", "note": "A path with no barrier was found."}, {"member": "Cl₂", "note": "A path with no barrier was found."}, {"member": "F₂", "note": "A path with no barrier was found."}, {"member": "PF₃", "note": "Its own record lists a doubt. Its saddle is very loose, or another motion's. Its path starts from an adduct with the surface, whose forming wasn't followed.", "r²SCAN+rVV10": 0.1, "HSE06-D3(BJ)": 0.04, "rev-vdW-DF2": 0.04, "RPBE": -0.32, "ωB97M-V": 0.09}, {"member": "SF₄", "note": "Its own record lists a doubt. Its path starts from an adduct with the surface, whose forming wasn't followed.", "r²SCAN+rVV10": 0.02, "HSE06-D3(BJ)": 0.05, "rev-vdW-DF2": 0.02, "RPBE": 0.0, "ωB97M-V": 0.04}, {"member": "SF₆", "note": "Its own record lists a doubt. Its path leads to 2 F (each on 2 Sr) + SF₄ (on 1 Sr), in a form 2.56 eV above the lowest product found in r²SCAN+rVV10. The barrier to that one wasn't calculated.", "r²SCAN+rVV10": 0.54, "HSE06-D3(BJ)": 1.03, "rev-vdW-DF2": 0.11, "RPBE": 0.06}, {"member": "SOCl₂", "note": "Its own record lists a doubt. Its saddle is very loose, or another motion's. Its path starts from an adduct with the surface, whose forming wasn't followed. Its path starts after some of the surface's atoms have changed their bonds, whose barrier wasn't calculated.", "r²SCAN+rVV10": 0.21, "HSE06-D3(BJ)": 0.14, "rev-vdW-DF2": 0.17, "RPBE": -0.11, "ωB97M-V": 0.1}], "agreement": {"margin": 0.03, "all methods but RPBE": {"on_each_member's_sign": {"agree": 9, "disagree": 0, "too_close_to_tell": 2}, "on_each_pair's_order": {"agree": 48, "disagree": 2, "too_close_to_tell": 5}}, "all methods": {"on_each_member's_sign": {"agree": 7, "disagree": 2, "too_close_to_tell": 2}, "on_each_pair's_order": {"agree": 45, "disagree": 6, "too_close_to_tell": 4}}, "HSE06-D3(BJ) against r²SCAN+rVV10": {"on_each_member's_sign": {"agree": 9, "disagree": 0, "too_close_to_tell": 2}, "on_each_pair's_order": {"agree": 52, "disagree": 1, "too_close_to_tell": 2}, "mean_difference": 0.139, "mean_absolute_difference_as_percent_of_the_mean_size": 19.8, "mean_absolute_difference_in_changes_between_members_as_percent_of_their_mean_size": 25.4}, "rev-vdW-DF2 against r²SCAN+rVV10": {"on_each_member's_sign": {"agree": 9, "disagree": 0, "too_close_to_tell": 2}, "on_each_pair's_order": {"agree": 51, "disagree": 1, "too_close_to_tell": 3}, "mean_difference": -0.0755, "mean_absolute_difference_as_percent_of_the_mean_size": 10.2, "mean_absolute_difference_in_changes_between_members_as_percent_of_their_mean_size": 14.4}, "ωB97M-V against r²SCAN+rVV10": {"on_each_member's_sign": {"agree": 8, "disagree": 0, "too_close_to_tell": 2}, "on_each_pair's_order": {"agree": 42, "disagree": 0, "too_close_to_tell": 3}, "mean_difference": 0.099, "mean_absolute_difference_as_percent_of_the_mean_size": 17.6, "mean_absolute_difference_in_changes_between_members_as_percent_of_their_mean_size": 22.2}, "RPBE against r²SCAN+rVV10": {"on_each_member's_sign": {"agree": 7, "disagree": 2, "too_close_to_tell": 2}, "on_each_pair's_order": {"agree": 49, "disagree": 4, "too_close_to_tell": 2}, "mean_difference": -0.0491, "mean_absolute_difference_as_percent_of_the_mean_size": 21.6, "mean_absolute_difference_in_changes_between_members_as_percent_of_their_mean_size": 34.1}}}, {"quantity": "the largest rise on the whole way from the reactants to the products, any desorption included, in eV", "methods_and_checks": ["Plane-wave PAW DFT on slabs in the DFT code, with no zero-point terms. A learned potential proposed the structures, r²SCAN+rVV10 converged them, and any other method is a single point on those. This sort of step hasn't been checked against measurements. Where 17 saddles from the same search were set against experiments, mostly for small molecules on silicon and metals, r²SCAN+rVV10's energy from the gas was off by 0.38 eV on average (70% of their mean size), and too low in 16. RPBE has no dispersion term, so can put a state that dispersion binds, as it does a large adsorbed molecule, far too high. The methods' agreement is therefore also counted without it."], "members": [{"member": "Br₂", "note": "Its own record lists a doubt.", "r²SCAN+rVV10": 0.0, "HSE06-D3(BJ)": 0.0, "rev-vdW-DF2": 0.01, "RPBE": 0.0, "ωB97M-V": 0.0}, {"member": "CCl₄", "note": "Its own record lists a doubt. Its saddle is very loose, or another motion's. Its path leads to CCl₃ (on 2 Sr) + Cl (on 1 O and 2 Sr), in a form 4.09 eV above the lowest product found in r²SCAN+rVV10. The barrier to that one wasn't calculated. ", "r²SCAN+rVV10": 0.92, "HSE06-D3(BJ)": 0.9, "rev-vdW-DF2": 0.97, "RPBE": 0.88, "ωB97M-V": 0.83}, {"member": "CF₃I", "note": "Its own record lists a doubt.", "r²SCAN+rVV10": 1.7, "HSE06-D3(BJ)": 2.01, "rev-vdW-DF2": 1.65, "RPBE": 1.94, "ωB97M-V": 1.96}, {"member": "CF₄", "note": "Its own record lists a doubt.", "r²SCAN+rVV10": 1.53, "HSE06-D3(BJ)": 1.8, "rev-vdW-DF2": 1.44, "RPBE": 1.88, "ωB97M-V": 1.7}, {"member": "CHF₃", "note": "No path was found."}, {"member": "CH₂F₂", "note": "Its own record lists a doubt.", "r²SCAN+rVV10": 1.87, "HSE06-D3(BJ)": 2.16, "rev-vdW-DF2": 1.74, "RPBE": 1.93, "ωB97M-V": 2.13}, {"member": "CH₃Cl", "note": "Its own record lists a doubt.", "r²SCAN+rVV10": 1.05, "HSE06-D3(BJ)": 1.21, "rev-vdW-DF2": 1.03, "RPBE": 1.12, "ωB97M-V": 1.35}, {"member": "CH₃F", "note": "Its own record lists a doubt. At the saddle O89–C97 is 2.01 Å and the angle O89–C97–F101 is 162°, so O89 attacks from behind the bond. ", "r²SCAN+rVV10": 1.41, "HSE06-D3(BJ)": 1.55, "rev-vdW-DF2": 1.34, "RPBE": 1.52, "ωB97M-V": 1.67}, {"member": "COF₂", "note": "No saddle was found. Its own record lists a doubt.", "r²SCAN+rVV10": 0.0}, {"member": "ClF₃", "note": "No saddle was found. Its own record lists a doubt.", "r²SCAN+rVV10": 0.0}, {"member": "Cl₂", "note": "No saddle was found. Its own record lists a doubt.", "r²SCAN+rVV10": 0.0}, {"member": "F₂", "note": "No saddle was found. Its own record lists a doubt. Its path starts with one bond already parted, for which no saddle was located.", "r²SCAN+rVV10": 0.0}, {"member": "PF₃", "note": "Its own record lists a doubt. Its saddle is very loose, or another motion's. Its path starts from an adduct with the surface, whose forming wasn't followed.", "r²SCAN+rVV10": 0.1, "HSE06-D3(BJ)": 0.04, "rev-vdW-DF2": 0.04, "RPBE": 0.0, "ωB97M-V": 0.09}, {"member": "SF₄", "note": "Its own record lists a doubt. Its path starts from an adduct with the surface, whose forming wasn't followed.", "r²SCAN+rVV10": 0.02, "HSE06-D3(BJ)": 0.05, "rev-vdW-DF2": 0.02, "RPBE": 0.0, "ωB97M-V": 0.04}, {"member": "SF₆", "note": "Its own record lists a doubt. Its path leads to 2 F (each on 2 Sr) + SF₄ (on 1 Sr), in a form 2.56 eV above the lowest product found in r²SCAN+rVV10. The barrier to that one wasn't calculated.", "r²SCAN+rVV10": 0.54, "HSE06-D3(BJ)": 1.03, "rev-vdW-DF2": 0.11, "RPBE": 0.19}, {"member": "SOCl₂", "note": "Its own record lists a doubt. Its saddle is very loose, or another motion's. Its path starts from an adduct with the surface, whose forming wasn't followed. Its path starts after some of the surface's atoms have changed their bonds, whose barrier wasn't calculated.", "r²SCAN+rVV10": 0.21, "HSE06-D3(BJ)": 0.14, "rev-vdW-DF2": 0.17, "RPBE": 0.0, "ωB97M-V": 0.1}], "agreement": {"margin": 0.03, "all methods but RPBE": {"on_each_member's_sign": {"agree": 9, "disagree": 0, "too_close_to_tell": 2}, "on_each_pair's_order": {"agree": 48, "disagree": 2, "too_close_to_tell": 5}}, "all methods": {"on_each_member's_sign": {"agree": 7, "disagree": 0, "too_close_to_tell": 4}, "on_each_pair's_order": {"agree": 45, "disagree": 2, "too_close_to_tell": 8}}, "HSE06-D3(BJ) against r²SCAN+rVV10": {"on_each_member's_sign": {"agree": 9, "disagree": 0, "too_close_to_tell": 2}, "on_each_pair's_order": {"agree": 52, "disagree": 1, "too_close_to_tell": 2}, "mean_difference": 0.14, "mean_absolute_difference_as_percent_of_the_mean_size": 19.7, "mean_absolute_difference_in_changes_between_members_as_percent_of_their_mean_size": 25.3}, "rev-vdW-DF2 against r²SCAN+rVV10": {"on_each_member's_sign": {"agree": 9, "disagree": 0, "too_close_to_tell": 2}, "on_each_pair's_order": {"agree": 51, "disagree": 1, "too_close_to_tell": 3}, "mean_difference": -0.0755, "mean_absolute_difference_as_percent_of_the_mean_size": 10.2, "mean_absolute_difference_in_changes_between_members_as_percent_of_their_mean_size": 14.4}, "ωB97M-V against r²SCAN+rVV10": {"on_each_member's_sign": {"agree": 8, "disagree": 0, "too_close_to_tell": 2}, "on_each_pair's_order": {"agree": 42, "disagree": 0, "too_close_to_tell": 3}, "mean_difference": 0.106, "mean_absolute_difference_as_percent_of_the_mean_size": 16.8, "mean_absolute_difference_in_changes_between_members_as_percent_of_their_mean_size": 21.3}, "RPBE against r²SCAN+rVV10": {"on_each_member's_sign": {"agree": 7, "disagree": 0, "too_close_to_tell": 4}, "on_each_pair's_order": {"agree": 48, "disagree": 0, "too_close_to_tell": 7}, "mean_difference": 0.01, "mean_absolute_difference_as_percent_of_the_mean_size": 16.6, "mean_absolute_difference_in_changes_between_members_as_percent_of_their_mean_size": 26.8}}}, {"quantity": "the saddle's energy from the gas, in eV", "methods_and_checks": ["Plane-wave PAW DFT on slabs in the DFT code, with no zero-point terms. A learned potential proposed the structures, r²SCAN+rVV10 converged them, and any other method is a single point on those. This sort of step hasn't been checked against measurements. Where 17 saddles from the same search were set against experiments, mostly for small molecules on silicon and metals, r²SCAN+rVV10's energy from the gas was off by 0.38 eV on average (70% of their mean size), and too low in 16. RPBE has no dispersion term, so can put a state that dispersion binds, as it does a large adsorbed molecule, far too high. The methods' agreement is therefore also counted without it."], "members": [{"member": "Br₂", "note": "Its own record lists a doubt.", "r²SCAN+rVV10": -1.79, "HSE06-D3(BJ)": -1.89, "rev-vdW-DF2": -1.61, "RPBE": -1.2, "ωB97M-V": -1.55}, {"member": "CCl₄", "note": "Its own record lists a doubt. Its saddle is very loose, or another motion's. Its path leads to CCl₃ (on 2 Sr) + Cl (on 1 O and 2 Sr), in a form 4.09 eV above the lowest product found in r²SCAN+rVV10. The barrier to that one wasn't calculated. ", "r²SCAN+rVV10": 0.18, "HSE06-D3(BJ)": 0.08, "rev-vdW-DF2": 0.31, "RPBE": 0.9, "ωB97M-V": 0.32}, {"member": "CF₃I", "note": "Its own record lists a doubt.", "r²SCAN+rVV10": 0.75, "HSE06-D3(BJ)": 0.93, "rev-vdW-DF2": 0.77, "RPBE": 1.42, "ωB97M-V": 1.16}, {"member": "CF₄", "note": "Its own record lists a doubt.", "r²SCAN+rVV10": 1.23, "HSE06-D3(BJ)": 1.53, "rev-vdW-DF2": 1.23, "RPBE": 1.88, "ωB97M-V": 1.42}, {"member": "CHF₃", "note": "No path was found."}, {"member": "CH₂F₂", "note": "Its own record lists a doubt.", "r²SCAN+rVV10": 1.32, "HSE06-D3(BJ)": 1.63, "rev-vdW-DF2": 1.27, "RPBE": 1.85, "ωB97M-V": 1.59}, {"member": "CH₃Cl", "note": "Its own record lists a doubt.", "r²SCAN+rVV10": 0.58, "HSE06-D3(BJ)": 0.66, "rev-vdW-DF2": 0.63, "RPBE": 1.14, "ωB97M-V": 0.89}, {"member": "CH₃F", "note": "Its own record lists a doubt. At the saddle O89–C97 is 2.01 Å and the angle O89–C97–F101 is 162°, so O89 attacks from behind the bond. ", "r²SCAN+rVV10": 0.96, "HSE06-D3(BJ)": 1.1, "rev-vdW-DF2": 0.97, "RPBE": 1.49, "ωB97M-V": 1.24}, {"member": "COF₂", "note": "A path with no barrier was found."}, {"member": "ClF₃", "note": "A path with no barrier was found."}, {"member": "Cl₂", "note": "A path with no barrier was found."}, {"member": "F₂", "note": "A path with no barrier was found."}, {"member": "PF₃", "note": "Its own record lists a doubt. Its saddle is very loose, or another motion's. Its path starts from an adduct with the surface, whose forming wasn't followed.", "r²SCAN+rVV10": -2.77, "HSE06-D3(BJ)": -2.84, "rev-vdW-DF2": -2.6, "RPBE": -2.36, "ωB97M-V": -2.76}, {"member": "SF₄", "note": "Its own record lists a doubt. Its path starts from an adduct with the surface, whose forming wasn't followed.", "r²SCAN+rVV10": -2.88, "HSE06-D3(BJ)": -2.66, "rev-vdW-DF2": -2.71, "RPBE": -2.05, "ωB97M-V": -2.63}, {"member": "SF₆", "note": "Its own record lists a doubt. Its path leads to 2 F (each on 2 Sr) + SF₄ (on 1 Sr), in a form 2.56 eV above the lowest product found in r²SCAN+rVV10. The barrier to that one wasn't calculated.", "r²SCAN+rVV10": 0.27, "HSE06-D3(BJ)": 0.72, "rev-vdW-DF2": -0.08, "RPBE": 0.19}, {"member": "SOCl₂", "note": "Its own record lists a doubt. Its saddle is very loose, or another motion's. Its path starts from an adduct with the surface, whose forming wasn't followed. Its path starts after some of the surface's atoms have changed their bonds, whose barrier wasn't calculated.", "r²SCAN+rVV10": -3.97, "HSE06-D3(BJ)": -4.29, "rev-vdW-DF2": -3.63, "RPBE": -3.3, "ωB97M-V": -4.15}], "agreement": {"margin": 0.03, "all methods but RPBE": {"on_each_member's_sign": {"agree": 10, "disagree": 1}, "on_each_pair's_order": {"agree": 52, "disagree": 3}}, "all methods": {"on_each_member's_sign": {"agree": 10, "disagree": 1}, "on_each_pair's_order": {"agree": 51, "disagree": 3, "too_close_to_tell": 1}}, "HSE06-D3(BJ) against r²SCAN+rVV10": {"on_each_member's_sign": {"agree": 11, "disagree": 0}, "on_each_pair's_order": {"agree": 53, "disagree": 2}, "mean_difference": 0.0991, "mean_absolute_difference_as_percent_of_the_mean_size": 13.6, "mean_absolute_difference_in_changes_between_members_as_percent_of_their_mean_size": 12.4}, "rev-vdW-DF2 against r²SCAN+rVV10": {"on_each_member's_sign": {"agree": 10, "disagree": 1}, "on_each_pair's_order": {"agree": 54, "disagree": 1}, "mean_difference": 0.0609, "mean_absolute_difference_as_percent_of_the_mean_size": 8.8, "mean_absolute_difference_in_changes_between_members_as_percent_of_their_mean_size": 8.9}, "ωB97M-V against r²SCAN+rVV10": {"on_each_member's_sign": {"agree": 10, "disagree": 0}, "on_each_pair's_order": {"agree": 44, "disagree": 1}, "mean_difference": 0.192, "mean_absolute_difference_as_percent_of_the_mean_size": 13.9, "mean_absolute_difference_in_changes_between_members_as_percent_of_their_mean_size": 8.1}, "RPBE against r²SCAN+rVV10": {"on_each_member's_sign": {"agree": 11, "disagree": 0}, "on_each_pair's_order": {"agree": 52, "disagree": 2, "too_close_to_tell": 1}, "mean_difference": 0.553, "mean_absolute_difference_as_percent_of_the_mean_size": 37.4, "mean_absolute_difference_in_changes_between_members_as_percent_of_their_mean_size": 11.0}}}, {"quantity": "the reaction energy, in eV", "methods_and_checks": ["Plane-wave PAW DFT on slabs in the DFT code, with no zero-point terms. A learned potential proposed the structures, r²SCAN+rVV10 converged them, and any other method is a single point on those. This sort of step hasn't been checked against measurements. Where 17 saddles from the same search were set against experiments, mostly for small molecules on silicon and metals, r²SCAN+rVV10's energy from the gas was off by 0.38 eV on average (70% of their mean size), and too low in 16. RPBE has no dispersion term, so can put a state that dispersion binds, as it does a large adsorbed molecule, far too high. The methods' agreement is therefore also counted without it. A member's note names its product. In a plain one just one of the gas's bonds has parted, no halogen has taken the site of one of the surface's anions, and no two of those have bonded. A product that has reacted further can lie far lower, and so doesn't compare with plain ones."], "members": [{"member": "Br₂", "note": "Its own record lists a doubt. Its path ends as Br (on 1 O and 2 Sr) + Br (on 2 Sr).", "r²SCAN+rVV10": -1.89, "HSE06-D3(BJ)": -2.05, "rev-vdW-DF2": -1.65, "RPBE": -1.32, "ωB97M-V": -1.83}, {"member": "CCl₄", "note": "Its own record lists a doubt. Its path ends as CCl₃ (on 2 Sr) + Cl (on 1 O and 2 Sr). It's to the lowest product found, which is at another bond or site than the path. The path's own is -0.07 eV in r²SCAN+rVV10. The lowest product also has Ti57–O89 parted, which its energy includes. The lowest product found with no other bond of the gas parted is CCl₃ (on 1 O and 4 Sr) + Cl (on 2 Sr).", "r²SCAN+rVV10": -4.16, "HSE06-D3(BJ)": -4.36, "rev-vdW-DF2": -3.85, "RPBE": -3.35, "ωB97M-V": -4.04}, {"member": "CF₃I", "note": "Its own record lists a doubt. Its path ends as CF₃ (on 1 O and 2 Sr) + I (on 2 Sr), with the surface's Ti57–O89, Sr81–O89 and Sr86–O89 parted. It's to the lowest product found, which is at another bond or site than the path. The path's own is -3.68 eV in r²SCAN+rVV10. The lowest product also has Ti57–O89 and Sr83–O89 parted, which its energy includes. The lowest product found with no other bond of the gas parted is CF₃ (on 1 O and 3 Sr) + I (on 2 Sr).", "r²SCAN+rVV10": -4.11, "HSE06-D3(BJ)": -4.3, "rev-vdW-DF2": -3.7, "RPBE": -3.35, "ωB97M-V": -4.17}, {"member": "CF₄", "note": "Its own record lists a doubt. Its path ends as CF₃ (on 1 O and 1 Sr) + F (on 4 Sr and 1 Ti), with the surface's Ti57–O89, Sr81–O89 and Sr86–O89 parted, where F98 has taken O89's site. That has reacted further, for -3.35 eV in r²SCAN+rVV10, and the value is to the lowest product found that hasn't. The lowest product also has Ti57–O89 and Sr83–O89 parted, which its energy includes. The lowest product found with no other bond of the gas parted, no halogen in an anion's site and no new bond between anions is CF₃ (on 1 O and 3 Sr) + F (on 2 Sr). DFT also met a lower product, in which F98 has taken O89's site, for a reaction energy of -3.42 eV in r²SCAN+rVV10.", "r²SCAN+rVV10": -2.94, "HSE06-D3(BJ)": -2.86, "rev-vdW-DF2": -2.85, "RPBE": -2.62, "ωB97M-V": -2.87}, {"member": "CHF₃", "note": "Its own record lists a doubt. It ends as CHF₂ (on 1 O and 2 Sr) + F (on 4 Sr and 1 Ti), with the surface's Ti57–O89, Sr81–O89 and Sr86–O89 parted, where F99 has taken O89's site, where C97–F100 is stretched by over a fifth. That has reacted further, for -3.21 eV in r²SCAN+rVV10, and the value is to the lowest product found that hasn't. The lowest product also has Ti57–O89 parted, which its energy includes. The lowest product found with no other bond of the gas parted, no halogen in an anion's site and no new bond between anions is CHF₂ (on 1 O and 2 Sr) + F (on 2 Sr).", "r²SCAN+rVV10": -2.89, "HSE06-D3(BJ)": -2.82, "rev-vdW-DF2": -2.76, "RPBE": -2.48, "ωB97M-V": -2.88}, {"member": "CH₂F₂", "note": "Its own record lists a doubt. Its path ends as CH₂F (on 1 O and 1 Sr) + F (on 2 Sr), with the surface's Ti57–O89 and Sr81–O89 parted.", "r²SCAN+rVV10": -2.37, "HSE06-D3(BJ)": -2.33, "rev-vdW-DF2": -2.27, "RPBE": -2.06, "ωB97M-V": -2.33}, {"member": "CH₃Cl", "note": "Its own record lists a doubt. Its path ends as CH₃ (on 1 O and 1 Sr) + Cl (on 2 Sr).", "r²SCAN+rVV10": -1.91, "HSE06-D3(BJ)": -2.06, "rev-vdW-DF2": -1.72, "RPBE": -1.41, "ωB97M-V": -1.94}, {"member": "CH₃F", "note": "Its own record lists a doubt. Its path ends as CH₃ (on 1 O and 1 Sr) + F (on 1 Sr). It's to the lowest product found, which is at another bond or site than the path. The path's own is -1.43 eV in r²SCAN+rVV10. The lowest product also has Ti57–O89 parted, which its energy includes. The lowest product found with no other bond of the gas parted is CH₃ (on 1 O) + F (on 2 Sr).", "r²SCAN+rVV10": -1.71, "HSE06-D3(BJ)": -1.72, "rev-vdW-DF2": -1.61, "RPBE": -1.34, "ωB97M-V": -1.67}, {"member": "COF₂", "note": "Its own record lists a doubt. Its path ends as COF (on 1 O and 2 Sr) + F (on 3 Sr and 1 Ti), with the surface's Ti57–O89, Sr83–O89 and Sr86–O89 parted, where F99 has taken O89's site. That has reacted further, for -4.07 eV in r²SCAN+rVV10, and the value is to the lowest product found that hasn't. The lowest product also has Ti61–O93, Sr82–O93 and Sr87–O93 parted, which its energy includes. The lowest product found with no other bond of the gas parted, no halogen in an anion's site and no new bond between anions is COF (on 1 O and 3 Sr) + F (on 2 Sr).", "r²SCAN+rVV10": -3.52, "HSE06-D3(BJ)": -3.47, "rev-vdW-DF2": -3.36, "RPBE": -3.14, "ωB97M-V": -3.42}, {"member": "ClF₃", "note": "Its own record lists a doubt. Its path ends as ClF₂ (on 3 Sr) + F (on 2 Sr). It's to the lowest product found, which is at another bond or site than the path. The path's own is -4.04 eV in r²SCAN+rVV10. The lowest product also has Ti57–O89 parted, which its energy includes. The lowest product found with no other bond of the gas parted is ClF₂ (on 1 O and 3 Sr) + F (on 2 Sr).", "r²SCAN+rVV10": -4.22, "HSE06-D3(BJ)": -4.15, "rev-vdW-DF2": -3.98, "RPBE": -3.58}, {"member": "Cl₂", "note": "Its own record lists a doubt. Its path ends as Cl (on 1 O and 2 Sr) + Cl (on 2 Sr).", "r²SCAN+rVV10": -2.2, "HSE06-D3(BJ)": -2.29, "rev-vdW-DF2": -1.97, "RPBE": -1.71, "ωB97M-V": -2.13}, {"member": "F₂", "note": "Its own record lists a doubt. Its path ends as 2 F (each on 2 Sr). It's to the lowest product found, which is at another bond or site than the path. The path's own is -4.60 eV in r²SCAN+rVV10. The lowest product found with no halogen in an anion's site and no new bond between anions is another form of 2 F (each on 2 Sr), which leaves two unpaired electrons on the surface's anions. DFT also met a lower product, in which the surface's O68 and O89 have bonded, for a reaction energy of -5.02 eV in r²SCAN+rVV10.", "r²SCAN+rVV10": -4.71, "HSE06-D3(BJ)": -4.31, "rev-vdW-DF2": -4.41, "RPBE": -4.29}, {"member": "PF₃", "note": "Its own record lists a doubt. Its path starts from an adduct with the surface, whose forming wasn't followed. Its path ends as F (on 3 Sr and 1 Ti) + PF₂ (on 1 O and 2 Sr), with the surface's Ti57–O89, Sr81–O89 and Sr86–O89 parted, where F98 has taken O89's site. That has reacted further, for -3.11 eV in r²SCAN+rVV10, and the value is to the lowest product found that hasn't. The lowest product also has Ti57–O89 and Sr86–O89 parted, which its energy includes. The lowest product found with no other bond of the gas parted, no halogen in an anion's site and no new bond between anions is F (on 2 Sr) + PF₂ (on 1 O and 2 Sr). DFT also met a lower product, in which F98 has taken O89's site, for a reaction energy of -3.20 eV in r²SCAN+rVV10.", "r²SCAN+rVV10": -2.5, "HSE06-D3(BJ)": -2.65, "rev-vdW-DF2": -2.38, "RPBE": -2.22, "ωB97M-V": -2.43}, {"member": "SF₄", "note": "Its own record lists a doubt. Its path starts from an adduct with the surface, whose forming wasn't followed. Its path ends as F (on 2 Sr) + F (on 3 Sr and 1 Ti) + SF₂ (on 2 O and 2 Sr), with the surface's Ti57–O89, Sr81–O89 and Sr86–O89 parted, where F98 has taken O89's site. That has reacted further, for -4.87 eV in r²SCAN+rVV10, and the value is to the lowest product found that hasn't. The lowest product also has Ti63–O95 parted, which its energy includes. The lowest product found with no other bond of the gas parted, no halogen in an anion's site and no new bond between anions is F (on 2 Sr) + SF₃ (on 1 O and 3 Sr). DFT also met a lower product, in which F100 has taken O89's site, for a reaction energy of -4.46 eV in r²SCAN+rVV10.", "r²SCAN+rVV10": -3.94, "HSE06-D3(BJ)": -4.02, "rev-vdW-DF2": -3.8, "RPBE": -3.55, "ωB97M-V": -3.88}, {"member": "SF₆", "note": "Its own record lists a doubt. Its path ends as 2 F (each on 2 Sr) + SF₄ (on 1 Sr), where S97–F100 is stretched by over a fifth, where the SF₄ is held only through its F, with no bond from its S to the surface. It's to the lowest product found, which is at another bond or site than the path. The path's own is -0.73 eV in r²SCAN+rVV10. The lowest product also has Ti58–O90 parted, which its energy includes. The lowest product found with no other bond of the gas parted, no halogen in an anion's site and no new bond between anions is F (on 2 Sr) + SF₅ (on 1 O and 4 Sr). DFT also met a lower product, in which F98 has taken O89's site, for a reaction energy of -3.62 eV in r²SCAN+rVV10.", "r²SCAN+rVV10": -3.28, "HSE06-D3(BJ)": -3.35, "rev-vdW-DF2": -3.2, "RPBE": -2.88}, {"member": "SOCl₂", "note": "Its own record lists a doubt. Its path starts from an adduct with the surface, whose forming wasn't followed. Its path starts after some of the surface's atoms have changed their bonds, whose barrier wasn't calculated. Its path ends as Cl (on 4 Sr) + SOCl (on 1 O and 3 Sr), with the surface's Ti57–O89, Sr81–O89, Sr85–O89 and Sr86–O89 parted, where Cl99 has taken O89's site, where S97–Cl100 is stretched by over a fifth. That has reacted further, for -5.02 eV in r²SCAN+rVV10, and the value is to the lowest product found that hasn't. The lowest product also has Ti57–O89, Sr83–O89 and Sr86–O89 parted, which its energy includes. The lowest product found with no other bond of the gas parted, no halogen in an anion's site and no new bond between anions is Cl (on 2 Sr) + SOCl (on 1 O and 3 Sr).", "r²SCAN+rVV10": -4.02, "HSE06-D3(BJ)": -4.36, "rev-vdW-DF2": -3.65, "RPBE": -3.25, "ωB97M-V": -4.2}], "agreement": {"margin": 0.03, "all methods but RPBE": {"on_each_member's_sign": {"agree": 16, "disagree": 0}, "on_each_pair's_order": {"agree": 107, "disagree": 10, "too_close_to_tell": 3}}, "all methods": {"on_each_member's_sign": {"agree": 16, "disagree": 0}, "on_each_pair's_order": {"agree": 104, "disagree": 11, "too_close_to_tell": 5}}, "HSE06-D3(BJ) against r²SCAN+rVV10": {"on_each_member's_sign": {"agree": 16, "disagree": 0}, "on_each_pair's_order": {"agree": 111, "disagree": 6, "too_close_to_tell": 3}, "mean_difference": -0.0456, "mean_absolute_difference_as_percent_of_the_mean_size": 4.3, "mean_absolute_difference_in_changes_between_members_as_percent_of_their_mean_size": 16.1}, "rev-vdW-DF2 against r²SCAN+rVV10": {"on_each_member's_sign": {"agree": 16, "disagree": 0}, "on_each_pair's_order": {"agree": 117, "disagree": 2, "too_close_to_tell": 1}, "mean_difference": 0.201, "mean_absolute_difference_as_percent_of_the_mean_size": 6.4, "mean_absolute_difference_in_changes_between_members_as_percent_of_their_mean_size": 10.4}, "ωB97M-V against r²SCAN+rVV10": {"on_each_member's_sign": {"agree": 13, "disagree": 0}, "on_each_pair's_order": {"agree": 73, "disagree": 2, "too_close_to_tell": 3}, "mean_difference": 0.0285, "mean_absolute_difference_as_percent_of_the_mean_size": 2.4, "mean_absolute_difference_in_changes_between_members_as_percent_of_their_mean_size": 7.7}, "RPBE against r²SCAN+rVV10": {"on_each_member's_sign": {"agree": 16, "disagree": 0}, "on_each_pair's_order": {"agree": 113, "disagree": 3, "too_close_to_tell": 4}, "mean_difference": 0.489, "mean_absolute_difference_as_percent_of_the_mean_size": 15.5, "mean_absolute_difference_in_changes_between_members_as_percent_of_their_mean_size": 16.9}}}, {"quantity": "the adsorption energy, in eV", "methods_and_checks": ["Plane-wave PAW DFT on slabs in the DFT code, with no zero-point terms. A learned potential proposed the structures, r²SCAN+rVV10 converged them, and any other method is a single point on those. This sort of step hasn't been checked against measurements. Where 17 saddles from the same search were set against experiments, mostly for small molecules on silicon and metals, r²SCAN+rVV10's energy from the gas was off by 0.38 eV on average (70% of their mean size), and too low in 16. RPBE has no dispersion term, so can put a state that dispersion binds, as it does a large adsorbed molecule, far too high. The methods' agreement is therefore also counted without it."], "members": [{"member": "CCl₄", "note": "Its own record lists a doubt.", "r²SCAN+rVV10": -0.74, "HSE06-D3(BJ)": -0.82, "rev-vdW-DF2": -0.66, "RPBE": 0.02, "ωB97M-V": -0.51}, {"member": "CF₃I", "note": "Its own record lists a doubt.", "r²SCAN+rVV10": -0.95, "HSE06-D3(BJ)": -1.08, "rev-vdW-DF2": -0.88, "RPBE": -0.52, "ωB97M-V": -0.8}, {"member": "CF₄", "note": "Its own record lists a doubt.", "r²SCAN+rVV10": -0.3, "HSE06-D3(BJ)": -0.27, "rev-vdW-DF2": -0.21, "RPBE": 0.09, "ωB97M-V": -0.29}, {"member": "CH₂F₂", "note": "Its own record lists a doubt.", "r²SCAN+rVV10": -0.56, "HSE06-D3(BJ)": -0.54, "rev-vdW-DF2": -0.47, "RPBE": -0.08, "ωB97M-V": -0.54}, {"member": "CH₃Cl", "note": "Its own record lists a doubt.", "r²SCAN+rVV10": -0.47, "HSE06-D3(BJ)": -0.56, "rev-vdW-DF2": -0.4, "RPBE": 0.02, "ωB97M-V": -0.46}, {"member": "CH₃F", "note": "Its own record lists a doubt.", "r²SCAN+rVV10": -0.45, "HSE06-D3(BJ)": -0.45, "rev-vdW-DF2": -0.38, "RPBE": -0.03, "ωB97M-V": -0.43}, {"member": "SF₆", "note": "Its own record lists a doubt.", "r²SCAN+rVV10": -0.27, "HSE06-D3(BJ)": -0.3, "rev-vdW-DF2": -0.2, "RPBE": 0.13}], "agreement": {"margin": 0.03, "all methods but RPBE": {"on_each_member's_sign": {"agree": 7, "disagree": 0}, "on_each_pair's_order": {"agree": 17, "disagree": 0, "too_close_to_tell": 4}}, "all methods": {"on_each_member's_sign": {"agree": 2, "disagree": 2, "too_close_to_tell": 3}, "on_each_pair's_order": {"agree": 15, "disagree": 3, "too_close_to_tell": 3}}, "HSE06-D3(BJ) against r²SCAN+rVV10": {"on_each_member's_sign": {"agree": 7, "disagree": 0}, "on_each_pair's_order": {"agree": 18, "disagree": 0, "too_close_to_tell": 3}, "mean_difference": -0.04, "mean_absolute_difference_as_percent_of_the_mean_size": 10.2, "mean_absolute_difference_in_changes_between_members_as_percent_of_their_mean_size": 25.7}, "rev-vdW-DF2 against r²SCAN+rVV10": {"on_each_member's_sign": {"agree": 7, "disagree": 0}, "on_each_pair's_order": {"agree": 19, "disagree": 0, "too_close_to_tell": 2}, "mean_difference": 0.0771, "mean_absolute_difference_as_percent_of_the_mean_size": 14.4, "mean_absolute_difference_in_changes_between_members_as_percent_of_their_mean_size": 3.6}, "ωB97M-V against r²SCAN+rVV10": {"on_each_member's_sign": {"agree": 6, "disagree": 0}, "on_each_pair's_order": {"agree": 13, "disagree": 0, "too_close_to_tell": 2}, "mean_difference": 0.0733, "mean_absolute_difference_as_percent_of_the_mean_size": 12.7, "mean_absolute_difference_in_changes_between_members_as_percent_of_their_mean_size": 36.1}, "RPBE against r²SCAN+rVV10": {"on_each_member's_sign": {"agree": 2, "disagree": 2, "too_close_to_tell": 3}, "on_each_pair's_order": {"agree": 16, "disagree": 2, "too_close_to_tell": 3}, "mean_difference": 0.481, "mean_absolute_difference_as_percent_of_the_mean_size": 90.1, "mean_absolute_difference_in_changes_between_members_as_percent_of_their_mean_size": 44.6}}}]}